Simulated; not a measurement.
{"formula": "Fe3Rh2Pt", "space_group": "P4/mmm", "property": "magnetocrystalline anisotropy and orbital moments", "method": {"name": "r²SCAN with spin–orbit coupling, in the projected form, by second variation, summed by tetrahedra", "program": "dft", "known_error": "On 20 ferromagnetic metals in our tests, given their measured structures and orders, it had the measured easy direction for 16 and the anisotropy constant within a factor of two for 10, but another order can reverse its sign. r²SCAN has no unique form for spins that can tilt. On 60 random magnets with small cells, in the DFT code but with smearing, older PAW data and coarser k-meshes, the spin–orbit part in its multicollinear form, which we trust less, differed from the projected form's by a median of 21%, and had the other sign for 6. In the projected form, second variation came within 10% of self-consistent runs for 56 of the 58 of those that had both."}, "notes": ["With so heavy an element, second variation can be a third off a self-consistent result.", "The anisotropy is for 0 K, and includes the dipolar energy. We haven't tested the orbital moments against measurements.", "The remaining notes are on the crystal's structure and ground state.", "r²SCAN puts the magnetic metals Cr, Fe and Co too low in energy beside many of their compounds, so one that has been made can seem unstable, most of all where that element is among its competing phases.", "r²SCAN can give a metal moments that are too large, or that the real one lacks, and can choose the wrong order."], "caution": "The crystal's structure or ground state is in some doubt; see the notes after the results.", "structure": {"cell": {"a": 2.816, "c": 10.162}, "sites": [["Fe", "1a", 0, 0, 0], ["Fe", "2g", 0, 0, 0.3248], ["Rh", "2h", 0.5, 0.5, 0.1641], ["Pt", "1d", 0.5, 0.5, 0.5]], "relaxed_in": "r²SCAN", "starting_structure": "a calculated one from the Alexandria database"}, "values": {"anisotropy_constant_MJ_per_m3": -5.51, "anisotropy_energy_meV_per_magnetic_atom": -0.92, "easy_plane_at_right_angles_to": "c", "direction_is_clear_of_the_k_point_error": true, "orbital_moments_μB": {"spins along c": {"Fe1": 0.06, "Fe2": 0.064}, "spins along a": {"Fe1": 0.058, "Fe2": 0.054}}}, "ground_state": {"method": "r²SCAN", "program": "dft", "energy_above_hull_meV_per_atom": 39, "magnetic_order": "antiferromagnetic", "kind_of_order_is_decided_in_this_method": false}, "notes_on_the_results": {"notes": ["In the calculated order, spins are opposed in all of the Fe1–Fe1 pairs at 2.82 Å and in all of the Fe2–Fe2 pairs at 2.82 Å. An element's sites are numbered as they come in the structure. The real crystal's pattern can be another.", "Spin–orbit coupling is added to the collinear state by second variation. In r²SCAN the spin moments within atomic spheres are Fe1 ±3.34, Fe2 ±3.35 μB.", "The spins lie in the plane at right angles to c. Along c they cost 0.92 meV per magnetic atom more, so K = −5.51 MJ/m³, to within about 0.14 from the k-points and how they are summed.", "In meV per magnetic atom, the energy along a less that along c is made of −0.94 from spin–orbit coupling in second variation with smearing, −0.02 from removing the smearing and +0.03 from the dipolar fields between the atoms (without a sample's shape). Half the change in each element's spin–orbit energy is Fe −0.05, Rh −0.21, Pt −0.59. That splits what two elements cause together equally between them, and would add up to the first part if second order were exact.", "Orbital moments are means over a site's atoms, projected on orthogonalised (Löwdin) atomic orbitals, in second variation, and positive where parallel to the atom's spin.", "The dipolar part is summed over the spin density of the run without spin–orbit coupling. It leaves out each atom's field on itself, taking an atom to be all the points that lie nearest to it.", "In its projected form, r²SCAN sees the spin density only along the direction that is being tested, so a tilt of the spins away from that direction has no exchange field.", "The finest k-mesh has 2,304 points. The directions' energies are summed on it by tetrahedra, which have no smearing but converge more slowly with the k-mesh. The density, the spin and orbital moments and the elements' shares have a Gaussian smearing of 0.1 eV. The PAW data and the cutoff, of 627 eV, are the defaults of the DFT code.", "The remaining notes are on the crystal's structure and ground state.", "Against the structure on which the magnetic orders were first compared, the lowest one's relaxation strains the crystal by up to 1.7% and shifts atoms by up to 0.05 Å."]}, "run_times": {"this_property": ["r²SCAN single point (12 atoms, 288 k-points, spin-polarised): 80 s on 4 vCPUs (Intel Xeon).", "NumPy and SciPy, dipolar sum over the spin density: 17 s on 4 vCPUs (Intel Xeon).", "r²SCAN single point with force-theorem magnetic anisotropy, continued from the converged state (12 atoms, 288 k-points, 2,304-point k-mesh for the non-self-consistent bands, spin-polarised): 13 min on 4 vCPUs (Intel Xeon).", "Together these used 59 vCPU-minutes."]}}